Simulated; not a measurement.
{"formula": "BaNi2Ir", "space_group": "R-3m", "property": "optical response and colour of a metal", "method": {"name": "r²SCAN", "program": "dft", "known_error": "In our tests on 21 metals, its reflectance near 633 nm missed the measured one by 4 percentage points in the median, but by 19 to 28 in copper, TiN and AuAl₂, and in an earlier test by 38 in VN."}, "notes": ["The spectrum is that of independent particles, without local fields or spin–orbit coupling. The free electrons' damping isn't calculated, but taken as 0.1 eV. The transitions between bands are smeared by 0.1 eV, and their lifetimes, which would smooth peaks and dips, are left out.", "A reflectance is a flat surface's at normal incidence, and the colour is that of its mirror reflection in daylight. They and ε are means over polarisations. The film is free-standing and has that mean ε, and the sunlight is AM1.5G. The sphere is far smaller than the wavelength, and a value for a range is a mean over photon energy.", "These are the figures of the magnetic order that is given, and can change much with that order. The plasma energy and colour can be far off if the moments are false.", "The lowest plasmon is taken as the first energy at which ε₁ rises through zero with an ε₂ under 2, or under 5 if that zero is sharp. The strongest peak of energy loss can lie far higher. Over 8 eV ε₁ often grazes zero, so the plasmon can be many eV wide, and another zero could have counted. Its energy hasn't been tested against measurement.", "The remaining notes are on the crystal's structure and ground state.", "The magnetic orders were compared without spin–orbit coupling, which is strong on Ir, and can change which is lowest."], "caution": "The crystal's structure or ground state is in some doubt; see the notes after the results.", "structure": {"cell": {"a": 4.202, "c": 16.267}, "sites": [["Ba", "3a", 0, 0, 0], ["Ni", "6c", 0, 0, 0.1803], ["Ir", "3b", 0, 0, 0.5]], "relaxed_in": "r²SCAN", "starting_structure": "a calculated one from the Alexandria database"}, "values": {"unscreened_plasma_energy_of_free_electrons_eV": 3.3, "least_unscreened_plasma_energy_over_polarisations_eV": 1.33, "polarisation_of_plasmon_and_onset": "across c", "lowest_plasmon_eV": 9.1, "interband_onset_eV": null, "reflectance_percent": {"450 nm": 54, "550 nm": 56, "633 nm": 58, "650 nm": 59}, "permittivity_at_633_nm": {"ε1": -4.7, "ε2": 19}, "interband_ε2": {"0.5 eV": 27, "0.75 eV": 27, "1 eV": 25, "1.25 eV": 32, "1.5 eV": 34, "2 eV": 18, "3 eV": 11, "5 eV": 4.7}, "plasmonic_quality_−ε1/ε2_at_633_nm": 0.25, "colour_CIELAB": {"L*": 80, "a*": 1, "b*": 2, "C*": 2}, "sunlight_absorbed_by_an_opaque_piece_percent": 44, "daylight_through_a_10_nm_film_percent": 29, "width_of_hyperbolic_range_eV": 0.0, "absorption_of_a_small_sphere_in_water_um2_per_um3": {"400 to 700 nm": 13, "700 to 1350 nm": 2.9}, "mean_interband_ε2_from_800_to_2500_nm": 29}, "ground_state": {"method": "r²SCAN", "program": "dft", "energy_above_hull_meV_per_atom": 26, "magnetic_order": "ferromagnetic", "kind_of_order_is_decided_in_this_method": false}, "notes_on_the_results": {"notes": ["The free electrons' plasma energy is 3.30 eV (3.9 across c and 1.3 along c). The plasmon is given for light polarised across c, where the crystal conducts best. That polarisation's ε₁ first rises through zero at 0.73 eV, but with an ε₂ of 44 that is too damped to count as a plasmon. The lowest zero that is sharp, or has little loss, is the plasmon at 9.10 eV.", "Up to 8 eV, the mean ε₂ of the transitions between bands has a local peak of 34 at 1.4 eV. For light polarised across c, the ε₂ of the transitions between bands is already over 1 at 0.3 eV, the lowest energy that is looked at, so no onset is given. A clear window, in which it stays under 1 just above the plasmon, is looked for only where the plasmon lies under 5 eV.", "At 633 nm, by axis, ε is −13 + 24i across c and 13 + 9.4i along c. Depending on the polarisation, it reflects 69% across c and 38% along c, a contrast of 31 points.", "The absorption of a small sphere of it in water has no strong, clear peak between 0.5 and 5 eV, but rises to 106 μm² per μm³ by 5 eV. The sphere's plasmon needs ε₁ near −3.5 and a small ε₂.", "From 1.43 eV to 3.93 eV, ε₁ is negative for one polarisation and positive for another, and that is the widest of several such stretches. But to count as hyperbolic it has to be larger in size than ε₂ in both, and no such range is 0.05 eV wide. Within that stretch it comes nearest at 3.08 eV, where ε is −6.7 + 9.7i across c and 11 + 15i along c.", "The remaining notes are on the crystal's structure and ground state.", "The magnetic order is undecided, since the lowest states are too close to rank with confidence. DFT often gives a metal weak moments that the real one lacks, so this one's may not be real."]}, "run_times": {"this_property": ["r²SCAN single point with independent-particle optics (4 atoms, 2,704 k-points, 45 empty bands, k·p interpolation between the k-points, spin-polarised): 25 min on 16 vCPUs (AMD EPYC)."]}}